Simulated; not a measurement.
{"formula": "Sc2InAl2", "space_group": "Cmmm", "property": "relaxed structure and formation energy", "method": {"name": "r²SCAN", "program": "dft", "known_error": "On alloys and other crystals with few anions or none in our tests, it missed measured formation enthalpies by 0.05 eV per atom and volumes by 1.5% on average. Its competing phases and elements may have used one too. Put on one zero, their energies agreed within 0.13 meV per atom in nine of ten, but about one magnetic run in fifty ended in another state."}, "notes": ["A learned potential took the relaxation's first steps, and DFT finished it. No distortion of lower symmetry was looked for, except any that an order of spins or orbitals brings, so the crystal may be unstable against one.", "The hull is built from a list of measured and predicted phases of these elements, in the same method. Most of those were relaxed by a learned potential and then loosely by DFT, which in a few left the potential's cell as it was.", "In our tests the cohesive energies of 22 transition metals missed by 0.4 eV per atom on average, and a compound carries its elements' errors in proportion.", "The states at the Fermi level are averaged over about 0.1 eV.", "The formation energy is relative to hcp Sc (ferromagnetic in r²SCAN, unlike the real metal; the moments lower that metal by about 40 meV per Sc atom), tetragonal In and fcc Al.", "Our list of phases has no other structure of this formula, so none was compared."], "values": {"formation_energy_eV_per_atom": -0.525, "energy_above_hull_meV_per_atom": 15, "cohesive_energy_eV_per_atom": 4.05, "band_gap_eV": 0.0, "states_at_fermi_level_per_eV_per_atom": 0.55, "unenhanced_sommerfeld_coefficient_mJ_per_K2_per_mol_of_atoms": 1.31, "density_g_per_cm3": 4.33, "volume_Å3_per_atom": 19.86, "magnetic_order": "none", "dimensions_of_bonding": 3, "is_polar": false, "nearest_neighbours_Å": {"Al–Al": 2.59, "In–Al": 2.84, "Sc–Al": 2.96}, "neighbours": {"Sc": "6 Al (4 at 2.96 and 2 at 2.98 Å), 3 Sc (2 at 3.20 and 1 at 3.37 Å) and 4 In at 3.20 Å", "In": "2 Al at 2.84 Å (180° apart), 2 In at 3.20 Å and 8 Sc at 3.20 Å [cuboctahedron]", "Al": "4 Al (2 at 2.59 and 2 at 3.20 Å), 1 In at 2.84 Å and 6 Sc (4 at 2.96 and 2 at 2.98 Å)"}, "lowest_mixture_of_other_formulas": [{"formula": "ScAl2", "space_group": "Fd-3m", "share_of_atoms": 0.6, "formation_energy_eV_per_atom": -0.53, "structure_is_from": "the Materials Project"}, {"formula": "ScIn", "space_group": "P4/mmm", "share_of_atoms": 0.4, "formation_energy_eV_per_atom": -0.556, "structure_is_from": "the Materials Project"}], "energy_above_that_mixture_meV_per_atom": 15}, "structure": {"cell": {"a": 4.411, "b": 14.083, "c": 3.196}, "sites": [["Sc", "4i", 0, 0.1196, 0], ["In", "2c", 0.5, 0, 0.5], ["Al", "4j", 0, 0.298, 0.5]], "relaxed_in": "r²SCAN", "before_relaxation": {"source": "a calculated one from the Alexandria database", "space_group": "Cmmm", "cell": {"a": 4.405, "b": 14.197, "c": 3.205}, "sites": [["Sc", "4i", 0, 0.1192, 0], ["In", "2c", 0.5, 0, 0.5], ["Al", "4j", 0, 0.2983, 0.5]]}}, "notes_on_the_results": {"notes": ["The relaxed crystal is itself among the listed phases, one from Alexandria.", "No lower state came from starting with parallel or opposed spins. The relaxation ended with a net 0.12 μB in its cell of 5 atoms, which counts as only a trace, so the final run had no spin."]}, "run_times": {"relaxation_and_ground_state": ["The learned potential PET-MAD, first guess at the structure, which DFT may not use (5 atoms): 12 s on 4 vCPUs (Intel Xeon).", "r²SCAN single point, 10 runs: from 5 s (5 atoms, 336 k-points, light settings) to 15 s (10 atoms, 192 k-points, spin-polarised, light settings) on 4 vCPUs (AMD EPYC), summing to 92 s.", "r²SCAN single point, 2 runs (10 atoms, 168 k-points, spin-polarised, light settings): 7 to 10 s each on 16 vCPUs.", "r²SCAN relaxation, 2 runs (5 atoms): 10 s (864 k-points, 4 steps) and 14 s (384 k-points, spin-polarised, 5 steps) on 16 vCPUs (AMD EPYC).", "r²SCAN single point with band energies (5 atoms, 432 k-points, bands at 367 k-points): 12 s on 4 vCPUs (AMD EPYC).", "Together these used 19 vCPU-minutes."]}}